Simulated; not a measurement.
{"formula": "SnAs4S7", "space_group": "P2_1/m", "property": "spin–orbit splittings at the band edges", "method": {"name": "r²SCAN with spin–orbit coupling", "program": "dft", "known_error": "In our tests on 11 semiconductors with no atom heavier than tellurium, r²SCAN's split-off energies were typically 5% under the measured ones (in Carrier and Wei, arXiv:cond-mat/0403409), while its gaps are usually too narrow, and its spin splittings have had only one test against measurement (Sakano et al., arXiv:1205.3005)."}, "notes": ["The bands, and so the gap, were made self-consistent with spin–orbit coupling, with no atom moved.", "The crystal has an inversion, which with time reversal keeps every level twofold, so no band's spins are split.", "Coordinates of k are in the reciprocal axes of the conventional cell."], "caution": "The crystal's structure or ground state is in some doubt; see the notes after the results.", "values": {"r²SCAN_gap_without_the_coupling_eV": 0.16, "r²SCAN_gap_with_the_coupling_eV": 0.16, "valence_top_at": "Γ", "conduction_bottom_at": "zone-boundary point k = (0.5, 0, 0)", "valence_spin_splitting_meV": 0, "valence_spin_splitting_coefficient_α_eV_Å": 0, "conduction_spin_splitting_meV": 0, "conduction_spin_splitting_coefficient_α_eV_Å": 0}, "structure": {"cell": {"a": 10.969, "b": 3.619, "c": 14.017, "beta": 104.45}, "sites": [["Sn", "2e", 0.1181, 0.25, 0.2802], ["As", "2e", 0.426, 0.25, 0.8906], ["As", "2e", 0.5505, 0.25, 0.6317], ["As", "2e", 0.8319, 0.25, 0.0363], ["As", "2e", 0.8478, 0.25, 0.4785], ["S", "2e", 0.0106, 0.25, 0.6108], ["S", "2e", 0.0341, 0.25, 0.8964], ["S", "2e", 0.2656, 0.25, 0.4627], ["S", "2e", 0.3946, 0.25, 0.0432], ["S", "2e", 0.5569, 0.25, 0.3186], ["S", "2e", 0.7182, 0.25, 0.7611], ["S", "2e", 0.7389, 0.25, 0.1653]], "relaxed_in": "r²SCAN+rVV10", "starting_structure": "a guess, made by putting other elements into another crystal's structure, and relaxing or resizing it with learned potentials"}, "ground_state": {"method": "r²SCAN+rVV10", "program": "dft", "energy_above_hull_meV_per_atom": 77, "magnetic_order": "none"}, "notes_on_the_results": {"notes": ["Without the coupling, neither edge is a threefold level that lies clear of the other bands, so no split-off energy is given.", "The remaining notes are on the crystal's structure and ground state.", "In r²SCAN+rVV10, a gap as narrow as this crystal's is often half the real one, or less."]}, "run_times": {"this_property": ["r²SCAN single point (24 atoms, 20 k-points): 15 s on 4 vCPUs (AMD EPYC).", "r²SCAN single point (24 atoms, 72 k-points): 11 s on 16 vCPUs (AMD EPYC).", "r²SCAN single point with band energies, 3 runs (24 atoms, 48 k-points): from 9 s (bands at 10 k-points) to 22 s (bands at 79 k-points) on 16 vCPUs (AMD EPYC), summing to 43 s.", "r²SCAN+SOC single point with band energies (24 atoms, 30 k-points, with a search for the band edges over many further k-points): 38 s on 16 vCPUs (AMD EPYC).", "Together these used 26 vCPU-minutes."]}}